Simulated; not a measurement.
{"formula": "LiN3", "space_group": "C2/m", "property": "relaxed structure and ground state", "method": {"name": "PBE0", "program": "dft", "in_general": "The crystal is relaxed with density functional theory in a plane-wave PAW code, using PBE0, a hybrid functional with a quarter of exact exchange, with spin. DFT starts from a learned potential's guess (PET-MAD or PET-OMat) where that lies near the starting structure, and from the starting structure too where the guess goes far. A few collinear magnetic orders are tried wherever a moment survives, and the relaxation keeps the starting symmetry unless such an order lowers it. All this is at 0 K, for perfectly ordered crystals, without zero-point energy, spin–orbit coupling, a Hubbard U or long-range dispersion forces. Here r²SCAN relaxes each crystal first and searches its magnetic orders. PBE0 then relaxes it again on a coarser k-mesh, and its energy is corrected to the usual mesh by the change that r²SCAN shows between the two. In HSE06, where we tested it, that leaves an error of about 2 meV per atom in an insulator, and up to 20 in a metal. Where both functionals give a crystal no moments and a gap of over 0.15 eV, and r²SCAN shows that the coarser mesh displaces its structure, that is corrected in the same way."}, "structure": {"cell": {"a": 5.605, "b": 3.342, "c": 4.901, "beta": 106.67}, "sites": [["Li", "2a", 0, 0, 0], ["N", "2d", 0, 0.5, 0.5], ["N", "4i", 0.3898, 0, 0.2594]], "relaxed_in": "PBE0", "starting_structure": "a calculated one from the Materials Project", "before_relaxation": {"space_group": "C2/m", "cell": {"a": 5.503, "b": 3.269, "c": 4.84, "beta": 104.78}, "sites": [["Li", "2a", 0, 0, 0], ["N", "2d", 0, 0.5, 0.5], ["N", "4i", 0.3846, 0, 0.2592]]}}, "values": {"volume_Å3_per_atom": 10.99, "density_g_per_cm3": 1.85, "formation_energy_eV_per_atom": -0.042, "band_gap_eV": 5.83, "least_direct_gap_eV": 6.36, "magnetic_order": "none"}, "notes_on_the_results": {"notes": ["Relaxed LiN₃: space group C2/m, 4 atoms in the primitive cell, 10.99 Å³ per atom, 1.85 g/cm³", "Neighbours: Li has 6 N (2 at 2.19 and 4 at 2.29 Å) [LiN₆ octahedron, angles 86 to 94°]. N1 has 2 N at 1.16 Å (180° apart). N2 has 1 N at 1.16 Å and 3 Li (1 at 2.19 and 2 at 2.29 Å). The shortest Li–Li distance is 3.26 Å.", "Formation energy: −0.042 eV per atom, from bcc Li (space group Im-3m) and N₂ molecules.", "Magnetism: no moments.", "r²SCAN had relaxed the crystal to 10.69 Å³ per atom.", "Band gap (PBE0): 5.83 eV, indirect, from the zone-boundary point k = (0, 0, 0.5) to the zone-boundary point k = (1, 0, −0.5). The least direct gap is 6.36 eV, at the zone-boundary point k = (0.5, 0.5, −0.5). On this structure r²SCAN's gap is 4.20 eV, and its least direct gap is 4.71 eV. Here k is in the reciprocal axes of the conventional cell."]}, "run_times": {"this_calculation": ["r²SCAN single point, 4 runs (4 atoms): from 3 s (75 k-points) to 8 s (968 k-points) on 4 vCPUs (AMD EPYC), summing to 21 s.", "r²SCAN relaxation (4 atoms, 196 k-points, 8 steps): 8 s on 4 vCPUs (AMD EPYC).", "PBE0 relaxation (4 atoms, 75 k-points, 9 steps): 15 s on 16 vCPUs (Intel Xeon).", "r²SCAN single point with band energies, 3 runs (4 atoms, 196 k-points): from 3 s (bands at 54 k-points) to 5 s (bands at 357 k-points) on 4 vCPUs (AMD EPYC), summing to 12 s.", "PBE0 single point with band energies (4 atoms, 147 k-points, bands at 5 k-points): 6 s on 16 vCPUs (AMD EPYC).", "Together these used 8.3 vCPU-minutes."]}}